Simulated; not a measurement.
{"formula": "EuCd(OH)2Cl2", "space_group": "P3m1", "property": "magnetic ordering temperature, exchange couplings and magnons", "method": {"name": "r²SCAN+U (U = 5.4 eV on Eu) linear response, with a classical Monte Carlo", "program": "The DFT code and UppASD 6.0.2"}, "notes": ["These values belong to the calculated collinear order, which may well not be the real one, and another order would have others.", "The spins are turned slightly, with all the electrons free to relax, and the energy is mapped on E = −Σ J e·e over pairs of unit vectors, so a positive J favours parallel spins.", "The Curie–Weiss temperature is much rougher than an ordering temperature, and can have the wrong sign where couplings compete.", "A coupling's neighbours are the number of such pairs that an atom of its first site has, on average.", "The remaining notes are on the crystal's structure and ground state.", "r²SCAN can make the volume of a compound of divalent Eu 5% too small.", "r²SCAN can choose the wrong magnetic order in a metal."], "caution": "Some of these results are doubtful; see the notes after them.", "structure": {"cell": {"a": 3.919, "c": 9.91}, "sites": [["Eu", "1a", 0, 0, 0], ["Cd", "1b", "1/3", "2/3", 0.4906], ["O", "1c", "2/3", "1/3", 0.0768], ["O", "1c", "2/3", "1/3", 0.5502], ["H", "1c", "2/3", "1/3", 0.1745], ["H", "1c", "2/3", "1/3", 0.648], ["Cl", "1a", 0, 0, 0.3153], ["Cl", "1b", "1/3", "2/3", 0.8097]], "relaxed_in": "r²SCAN", "starting_structure": "a calculated one from the Open Quantum Materials Database"}, "values": {"curie_temperature_K": 6.6, "mean_field_temperature_K": 13, "curie_weiss_temperature_K": 13, "model_keeps_the_order": true, "magnon_bandwidth_meV": 1.4, "spin_wave_stiffness_meV_Å2": 1.1, "exchange_stiffness_pJ_per_m": 0.02, "mean_spins_with_what_they_induce_μB": {"Eu": 7.0}, "chief_couplings": [{"pair": "Eu–Eu", "distance_Å": 3.92, "neighbours": 6, "J_meV": 0.57}]}, "ground_state": {"method": "r²SCAN", "program": "dft", "energy_above_hull_meV_per_atom": 24, "magnetic_order": "ferromagnetic", "kind_of_order_is_decided_in_this_method": false}, "notes_on_the_results": {"notes": ["Europium's couplings are weak, so they can be sensitive to the PAW data, to the U, and to the orbitals on which that acts, which here are orthogonalised pseudo-atomic ones.", "In this calculation it is an insulator, with a gap of 0.63 eV. That is judged on a k-mesh, between whose points so narrow a gap may close.", "All of one atom's couplings add up to: Eu +3.40 meV. The model fades them out between 7 and 14 Å, and each sum is of the faded ones, though the chief couplings are given whole.", "In the model this order is stable against every small turn, so no spiral, canting or other order lies lower.", "In one direction its order has next to no stiffness, since its layers or chains are hardly coupled or since couplings cancel, and a lone layer or chain of such spins never quite orders. So the Monte Carlo's figure is only an estimate: the temperature at which the order spreads across the finite sample that was simulated, or across one of its layers. Whether and where the real crystal orders would depend on its anisotropy and on quantum fluctuations, which are left out.", "The magnons are from linear spin-wave theory without anisotropy. Their stiffness is the geometric mean of three principal values that run from 0.10 to 3.7 meV Å².", "The response is on a k-mesh of 225 points, with a smearing of 0.05 eV.", "The remaining notes are on the crystal's structure and ground state.", "Going by its formulas, the lowest mixture of competing phases holds more trivalent Eu than the crystal does. r²SCAN binds that ion too weakly, and so puts the crystal too low against that mixture.", "The magnetic order is undecided, since the lowest states are too close to rank with confidence.", "r²SCAN puts europium's filled 4f states too high, which often closes a gap, and then makes its magnetic order unreliable. In that functional the crystal's electrons nearly fill whole bands, so the real one may well be a semiconductor."]}, "run_times": {"this_property": ["r²SCAN+U single point (8 atoms, 120 k-points, spin-polarised, light settings): 22 s on 4 vCPUs (Intel Xeon).", "r²SCAN+U single point with exchange couplings (8 atoms, 225 k-points, spin-polarised): 7.7 min on 4 vCPUs (Intel Xeon).", "UppASD, classical Heisenberg Monte Carlo temperature scan with the model's ground state and spin waves (1 spin and 40 couplings per cell, supercells of some thousands of spins): 1.9 min on 2 vCPUs (AMD EPYC).", "Together these used 36 vCPU-minutes."]}}